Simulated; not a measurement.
{"material": "amorphous SiO₂/largely crystalline HfO₂ with an oxide layer of 75% Nb and 25% Li", "family": "dipole layers between amorphous silica and largely crystalline hafnia", "design": {"dopant": "Li", "codopant": "Nb", "share": 75}, "added_cations_1e14_per_cm2": {"Li": 1.81, "Nb": 5.44}, "method": "Learned potentials made this structure. NEP89 quenched the two films, and PET-MAD relaxed them, and then, with every mass set to 25 u, melted the middle of the stack at 5000 K, held it at 3200 K for 4.5 ps, cooled it to 1400 K in 9 ps and then to 100 K, and relaxed it. r²SCAN at 500 eV (PAW, Γ point, dipole correction) then relaxed it for up to 12 steps, towards 0.12 eV/Å. Atoms tagged 0 stayed where the potentials put them, and those tagged 2 moved as one body. The undoped stacks' and crystalline oxides' values were calculated beforehand in the DFT code, with the same PAW files. A threshold shift is the vacuum step of a blank, which is the same stack with a layer of HfO₂, less this stack's.", "check_against_measurements": "This method missed its check: for six elements, differences between mean shifts were 0.32 V off, where 0.25 was allowed and predicting no change gives 0.44. That supports a large change's direction, and not its size. The other quantities are unchecked. No measured shift was compared for Li. No measured shift was compared for Nb.", "limits": "There is no silicon channel, gate metal or fixed charge, and the layer was put at the interface by hand. The potentials have no explicit long-range electrostatics. PET-MAD's energies favour large dipoles more than r²SCAN's do, so it probably exaggerates differences between layers. The slab's free faces can set its gap. The melt's height is fixed by an assumed volume for each oxide, which the added thickness mostly repeats.", "note": "This is one small glass. Its step scatters from glass to glass by 0.6 to 1.2 V, depending on the layer, so only the mean of many is a prediction. A state's shares are as the DFT code divides it among the atoms, and another division would give other shares.", "zero_of_the_shifts": "The blank only adds HfO₂ to HfO₂, which should shift nothing, yet its vacuum step lies 0.26 ± 0.05 V from that of the stack with no layer, for an unknown cause. So the zero of these shifts is unsure by about that much, and those from the blank were mostly more negative than the measured ones.", "threshold_shift_of_all_cells_V": {"mean": -0.38, "standard_error": 0.066, "cells": 128, "mean_from_the_stack_with_no_layer": -0.116}, "r2SCAN": {"vacuum_step_hafnia_less_silica_eV": -1.099, "slab_gap_eV": 3.153, "highest_filled_state_shares": {"O": 0.95, "Si": 0.01, "Hf": 0.02, "Nb": 0.01, "Li": 0.0}, "lowest_empty_state_shares": {"O": 0.31, "Si": 0.02, "Hf": 0.03, "Nb": 0.64, "Li": 0.0}, "threshold_shift_V": -0.319, "largest_force_left_eV_per_angstrom": 0.119, "dopants": {"Li": {"effective_coordination_number": 2.25, "oxygen_bond_angstrom": 1.979, "share_of_its_oxygens_on_Si": 0.8, "share_of_its_oxygens_on_Hf": 0.2}, "Nb": {"effective_coordination_number": 5.12, "oxygen_bond_angstrom": 1.944, "share_of_its_oxygens_on_Si": 0.5, "share_of_its_oxygens_on_Hf": 0.57}}, "Si_O_Si_bridges": 36, "oxygens_on_one_Si": 26, "O_O_bonds": 0}, "structure_from_the_learned_potentials": {"cell_angstrom": [10.5, 10.5, 29.0], "elements": "O O O O O O Si O O O O O Si Si O O Si O O Si O O Si Si O O O Si O Si Si O O O O O Si O O O Si O O Si Si Si O Si Si Si Si Si O O Si Si O O O O O Si O O Si O O O O O O O Hf O Hf Hf O Hf Hf Hf O Hf O O O O O O O Hf Hf O Hf Hf O O O O Hf O O O Hf O O O O Hf O O O O O Hf O O O Hf Hf Hf O Hf O O O Hf Hf O O O O O O O O O O Hf Hf O O O Hf O O O Nb O Nb O O O O Nb O O Nb Nb Nb Li O O O O O O Li O", "tags": "110111010000111101000011111101010110011010100010111110011111100110000001211121212222122121212111212211212112111221112111122221221122122221211122111111111111111111111111", "positions_angstrom": [[6.286, 9.71, 12.627], [1.068, 1.719, 11.618], [5.738, 10.232, 6.188], [2.252, 8.31, 14.42], [5.394, 10.456, 16.289], [4.736, 2.252, 9.932], [6.43, 6.566, 7.416], [0.564, 5.304, 10.908], [1.25, 0.537, 7.301], [0.655, 1.933, 5.181], [3.642, 8.702, 6.626], [6.142, 5.999, 8.938], [4.515, 3.132, 16.621], [5.045, 6.711, 9.922], [10.069, 1.317, 8.982], [7.92, 0.432, 14.128], [0.728, 7.141, 7.817], [2.289, 2.016, 9.205], [9.621, 7.134, 5.271], [8.644, 1.46, 8.156], [10.139, 5.967, 7.575], [3.02, 0.403, 5.508], [2.948, 7.384, 13.298], [7.595, 0.158, 12.492], [9.166, 6.624, 14.583], [7.348, 1.543, 11.75], [5.729, 7.439, 17.85], [7.822, 2.798, 10.799], [0.461, 9.756, 5.076], [7.59, 6.805, 14.396], [0.999, 1.764, 8.338], [4.578, 5.608, 10.982], [2.16, 6.698, 7.165], [1.063, 7.359, 9.379], [0.777, 3.938, 13.533], [4.944, 6.432, 6.702], [1.363, 0.512, 5.685], [7.801, 2.383, 9.211], [8.706, 9.872, 11.637], [7.773, 0.113, 7.93], [3.651, 1.154, 9.448], [8.379, 9.39, 5.759], [0.906, 9.737, 11.188], [7.14, 9.61, 6.816], [4.124, 10.233, 6.566], [3.674, 7.267, 7.337], [4.452, 7.931, 13.031], [10.28, 2.947, 6.166], [0.868, 6.88, 10.907], [8.586, 5.481, 18.865], [10.111, 9.132, 11.966], [5.867, 8.173, 12.333], [6.71, 3.946, 11.08], [0.056, 8.493, 7.222], [9.87, 8.713, 5.769], [1.948, 0.351, 11.754], [10.004, 7.591, 11.459], [2.119, 7.266, 11.889], [3.174, 4.64, 18.289], [6.96, 1.646, 18.449], [4.655, 2.917, 12.891], [9.252, 5.818, 6.219], [8.962, 2.128, 6.704], [5.801, 7.896, 10.744], [9.031, 1.379, 15.041], [9.746, 4.379, 5.575], [3.961, 7.389, 8.932], [6.796, 8.162, 7.48], [7.65, 5.815, 6.624], [4.055, 0.388, 8.059], [0.745, 3.134, 7.481], [3.253, 0.248, 10.75], [5.198, 6.648, 22.394], [5.797, 2.541, 15.819], [5.3, 0.421, 18.536], [7.2, 3.944, 16.074], [5.197, 2.764, 23.868], [6.957, 7.999, 19.609], [3.447, 4.06, 23.497], [1.553, 0.374, 18.437], [1.698, 2.765, 23.87], [6.949, 9.311, 23.495], [10.448, 0.281, 22.109], [6.948, 2.81, 21.913], [10.369, 9.82, 18.338], [5.2, 8.016, 23.865], [5.197, 10.456, 23.919], [4.09, 2.2, 17.916], [3.446, 2.809, 21.913], [8.754, 0.509, 18.648], [3.448, 9.311, 23.495], [8.92, 6.838, 20.069], [6.945, 4.06, 23.497], [10.398, 3.177, 19.849], [5.433, 9.415, 19.888], [10.489, 8.855, 15.954], [3.448, 0.282, 22.106], [1.89, 0.214, 16.415], [8.696, 6.646, 22.395], [10.451, 8.061, 21.909], [3.468, 10.093, 18.482], [8.735, 1.729, 20.289], [10.448, 9.308, 23.496], [1.879, 1.688, 20.065], [3.449, 5.533, 22.108], [7.906, 4.062, 17.951], [5.08, 1.656, 20.238], [1.697, 6.646, 22.393], [8.647, 4.284, 20.21], [8.558, 9.382, 19.959], [3.27, 7.044, 18.425], [8.698, 8.015, 23.866], [8.697, 10.457, 23.924], [6.964, 3.172, 19.802], [5.194, 4.213, 19.804], [1.676, 4.225, 20.124], [10.449, 2.808, 21.915], [10.176, 6.97, 16.316], [10.414, 8.361, 19.801], [3.456, 3.105, 19.792], [0.6, 7.32, 18.172], [5.199, 1.397, 22.395], [3.449, 8.06, 21.911], [1.697, 5.206, 23.92], [5.197, 5.206, 23.922], [2.057, 4.594, 14.883], [1.698, 1.396, 22.397], [8.699, 2.766, 23.87], [1.669, 9.426, 20.027], [5.276, 4.571, 17.021], [8.694, 5.206, 23.923], [6.946, 5.532, 22.108], [1.625, 6.843, 20.33], [6.951, 8.061, 21.91], [1.697, 8.015, 23.864], [6.95, 0.284, 22.107], [1.699, 10.456, 23.923], [3.506, 8.505, 19.83], [10.447, 4.06, 23.499], [7.2, 9.574, 17.904], [5.034, 6.954, 20.299], [10.424, 1.846, 18.333], [8.7, 1.398, 22.398], [10.445, 5.533, 22.109], [10.301, 4.92, 18.65], [2.382, 0.264, 13.315], [1.158, 9.9, 14.882], [3.258, 3.215, 15.605], [7.036, 9.848, 16.018], [8.524, 0.635, 16.446], [7.042, 7.112, 12.856], [1.182, 5.577, 16.324], [0.038, 1.107, 14.703], [1.63, 5.74, 18.766], [8.581, 2.907, 15.082], [7.098, 8.184, 15.185], [0.73, 3.571, 11.718], [4.571, 3.638, 11.291], [4.976, 5.915, 18.518], [7.398, 5.655, 11.449], [8.66, 6.502, 17.482], [3.085, 5.888, 13.922], [2.644, 3.746, 11.32], [10.349, 9.287, 13.511], [6.947, 5.893, 19.23], [6.856, 5.486, 14.913], [3.777, 1.586, 13.976], [9.317, 3.286, 11.271]]}, "structure_after_r2SCAN": {"cell_angstrom": [10.5, 10.5, 29.0], "elements": "O O O O O O Si O O O O O Si Si O O Si O O Si O O Si Si O O O Si O Si Si O O O O O Si O O O Si O O Si Si Si O Si Si Si Si Si O O Si Si O O O O O Si O O Si O O O O O O O Hf O Hf Hf O Hf Hf Hf O Hf O O O O O O O Hf Hf O Hf Hf O O O O Hf O O O Hf O O O O Hf O O O O O Hf O O O Hf Hf Hf O Hf O O O Hf Hf O O O O O O O O O O Hf Hf O O O Hf O O O Nb O Nb O O O O Nb O O Nb Nb Nb Li O O O O O O Li O", "tags": "110111010000111101000011111101010110011010100010111110011111100110000001211121212222122121212111212211212112111221112111122221221122122221211122111111111111111111111111", "positions_angstrom": [[6.279, 9.652, 12.627], [1.113, 1.664, 11.641], [5.738, 10.232, 6.188], [2.218, 8.118, 14.394], [5.413, 10.299, 16.184], [4.726, 2.24, 9.936], [6.43, 6.566, 7.416], [0.542, 5.238, 10.883], [1.25, 0.537, 7.301], [0.655, 1.933, 5.181], [3.642, 8.702, 6.626], [6.142, 5.999, 8.938], [4.619, 2.904, 16.488], [5.04, 6.705, 9.917], [10.07, 1.316, 8.978], [7.969, 0.354, 14.04], [0.728, 7.141, 7.817], [2.287, 2.002, 9.201], [9.621, 7.134, 5.271], [8.644, 1.46, 8.156], [10.139, 5.967, 7.575], [3.02, 0.403, 5.508], [2.961, 7.254, 13.255], [7.584, 0.098, 12.427], [9.193, 6.492, 14.446], [7.31, 1.481, 11.697], [5.788, 7.195, 17.686], [7.805, 2.759, 10.79], [0.461, 9.756, 5.076], [7.613, 6.687, 14.294], [0.999, 1.764, 8.338], [4.594, 5.606, 10.986], [2.16, 6.698, 7.165], [1.071, 7.327, 9.373], [0.794, 3.864, 13.506], [4.944, 6.432, 6.702], [1.363, 0.512, 5.685], [7.799, 2.391, 9.193], [8.679, 9.808, 11.556], [7.773, 0.113, 7.93], [3.649, 1.142, 9.448], [8.379, 9.39, 5.759], [0.872, 9.699, 11.11], [7.14, 9.61, 6.816], [4.124, 10.233, 6.566], [3.674, 7.267, 7.337], [4.448, 7.861, 13.01], [10.28, 2.947, 6.166], [0.856, 6.811, 10.884], [8.628, 5.241, 18.734], [10.088, 9.073, 11.886], [5.858, 8.12, 12.306], [6.705, 3.908, 11.083], [0.056, 8.493, 7.222], [9.87, 8.713, 5.769], [1.944, 0.262, 11.715], [9.983, 7.529, 11.397], [2.111, 7.182, 11.86], [3.222, 4.418, 18.142], [6.989, 1.402, 18.357], [4.609, 2.875, 12.878], [9.252, 5.818, 6.219], [8.962, 2.128, 6.704], [5.785, 7.912, 10.71], [9.084, 1.27, 14.966], [9.746, 4.379, 5.575], [3.961, 7.389, 8.932], [6.796, 8.162, 7.48], [7.65, 5.815, 6.624], [4.055, 0.388, 8.059], [0.745, 3.134, 7.481], [3.248, 0.195, 10.712], [5.242, 6.402, 22.254], [5.927, 2.361, 15.692], [5.333, 0.178, 18.408], [7.271, 3.833, 15.956], [5.242, 2.518, 23.728], [7.006, 7.768, 19.47], [3.492, 3.814, 23.358], [1.587, 0.153, 18.337], [1.742, 2.518, 23.73], [6.993, 9.065, 23.355], [10.492, 0.035, 21.969], [6.992, 2.564, 21.773], [10.41, 9.603, 18.231], [5.245, 7.77, 23.726], [5.242, 10.21, 23.78], [4.172, 1.987, 17.779], [3.49, 2.563, 21.773], [8.795, 0.289, 18.515], [3.492, 9.064, 23.355], [8.985, 6.6, 19.91], [6.99, 3.814, 23.358], [10.451, 2.948, 19.715], [5.477, 9.15, 19.733], [10.464, 8.683, 15.861], [3.492, 0.036, 21.966], [1.92, 0.036, 16.33], [8.74, 6.4, 22.256], [10.496, 7.814, 21.769], [3.5, 9.861, 18.372], [8.788, 1.5, 20.158], [10.492, 9.062, 23.357], [1.913, 1.481, 19.939], [3.493, 5.287, 21.968], [7.943, 3.816, 17.848], [5.097, 1.412, 20.109], [1.742, 6.4, 22.253], [8.701, 4.058, 20.093], [8.583, 9.141, 19.822], [3.303, 6.827, 18.266], [8.743, 7.769, 23.726], [8.742, 10.211, 23.785], [7.02, 2.938, 19.676], [5.249, 3.981, 19.661], [1.729, 4.012, 19.983], [10.493, 2.562, 21.776], [10.237, 6.77, 16.176], [10.45, 8.14, 19.67], [3.517, 2.881, 19.656], [0.615, 7.103, 18.042], [5.243, 1.151, 22.255], [3.493, 7.813, 21.771], [1.742, 4.96, 23.781], [5.242, 4.96, 23.782], [2.168, 4.414, 14.8], [1.742, 1.15, 22.257], [8.744, 2.519, 23.73], [1.706, 9.197, 19.915], [5.336, 4.365, 16.89], [8.738, 4.96, 23.784], [6.991, 5.286, 21.968], [1.695, 6.618, 20.182], [6.996, 7.815, 21.77], [1.742, 7.768, 23.724], [6.995, 0.038, 21.967], [1.743, 10.209, 23.783], [3.528, 8.266, 19.696], [10.491, 3.814, 23.359], [7.252, 9.366, 17.736], [5.055, 6.704, 20.156], [10.466, 1.627, 18.204], [8.744, 1.151, 22.258], [10.49, 5.286, 21.97], [10.354, 4.672, 18.508], [2.392, 0.085, 13.26], [1.152, 9.735, 14.815], [3.351, 2.998, 15.483], [7.065, 9.735, 15.879], [8.561, 0.513, 16.35], [7.041, 7.046, 12.77], [1.273, 5.378, 16.231], [0.094, 0.982, 14.651], [1.669, 5.505, 18.615], [8.663, 2.808, 14.986], [7.126, 8.049, 15.1], [0.723, 3.507, 11.693], [4.551, 3.624, 11.291], [5.005, 5.707, 18.381], [7.389, 5.627, 11.36], [8.715, 6.195, 17.29], [3.141, 5.742, 13.833], [2.642, 3.715, 11.249], [10.333, 9.203, 13.431], [6.998, 5.685, 19.103], [6.873, 5.357, 14.776], [3.779, 1.447, 13.896], [9.311, 3.198, 11.276]]}, "run_times": ["melt and quench of 2 cells with the learned potential PET-MAD, 64 runs (168 atoms): 2,368 to 6,025 s each on 4 vCPUs (AMD EPYC, Intel Xeon).", "r²SCAN relaxation, 128 runs (168 atoms): 86 to 1,017 s each on 16 vCPUs (AMD EPYC, Intel Xeon).", "HSE06 single point, 4 runs (168 atoms): 381 to 480 s each on 16 vCPUs (AMD EPYC)."]}